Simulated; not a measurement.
{"formula": "AcCd3P3", "space_group": "P6_3/mmc", "property": "relaxed structure and formation energy", "method": {"name": "r²SCAN+rVV10", "program": "dft", "known_error": "On compounds with a large volume per atom in our tests, it missed measured formation enthalpies by 0.06 eV per atom and volumes by 1.7% on average."}, "notes": ["A learned potential took the relaxation's first steps, and DFT finished it. No distortion of lower symmetry was looked for, except any that an order of spins or orbitals brings, so the crystal may be unstable against one.", "The values with spin–orbit coupling rest on a further run, with no atom moved. All the others leave it out.", "The hull is built from a list of measured and predicted phases of these elements, in the same method. Most of those were relaxed by a learned potential and then loosely by DFT, which in a few left the potential's cell as it was.", "A label such as Cd1 counts that element's sites, in the structure's order.", "The formation energy is relative to fcc Ac, hcp Cd and black P (measured enthalpies usually start from red P or else from white P, which lies higher).", "Our list of phases has no other structure of this formula, so none was compared.", "Actinium has no stable isotope, so this crystal is radioactive."], "caution": "Some of these results are doubtful; see the notes after them.", "structure": {"cell": {"a": 4.339, "c": 21.459}, "sites": [["Ac", "2a", 0, 0, 0], ["Cd", "2c", "1/3", "2/3", 0.25], ["Cd", "4f", "1/3", "2/3", 0.63], ["P", "2d", "1/3", "2/3", 0.75], ["P", "4f", "1/3", "2/3", 0.0837]], "relaxed_in": "r²SCAN+rVV10", "before_relaxation": {"source": "a guess, made by putting other elements into another crystal's structure, and relaxing or resizing it with learned potentials", "space_group": "P6_3/mmc", "cell": {"a": 4.359, "c": 21.441}, "sites": [["Ac", "2a", 0, 0, 0], ["Cd", "2c", "1/3", "2/3", 0.25], ["Cd", "4f", "1/3", "2/3", 0.6292], ["P", "2d", "1/3", "2/3", 0.75], ["P", "4f", "1/3", "2/3", 0.0844]]}}, "values": {"formation_energy_eV_per_atom": -0.639, "energy_above_hull_meV_per_atom": 0, "cohesive_energy_eV_per_atom": 3.28, "band_gap_eV": 0.82, "gap_is_direct": false, "least_direct_gap_eV": 0.93, "density_g_per_cm3": 6.24, "volume_Å3_per_atom": 24.99, "magnetic_order": "none", "formation_energy_with_spin_orbit_eV_per_atom": -0.638, "band_gap_with_spin_orbit_eV": 0.8, "least_direct_gap_with_spin_orbit_eV": 0.91, "dimensions_of_bonding": 3, "is_polar": false, "nearest_neighbours_Å": {"Cd–P": 2.51, "Ac–P": 3.08}, "neighbours": {"Ac": "6 P at 3.08 Å [AcP₆ octahedron]", "Cd1": "3 P at 2.51 Å [CdP₃ trigonal plane]", "Cd2": "4 P (1 at 2.57 and 3 at 2.69 Å) [CdP₄ tetrahedron]", "P1": "5 Cd (3 at 2.51 and 2 at 2.57 Å)", "P2": "3 Cd at 2.69 Å and 3 Ac at 3.08 Å"}, "shortest_distances_of_other_pairs_Å": {"Cd–Cd": 3.59, "Ac–Cd": 3.75}, "lowest_mixture_of_other_formulas": [{"formula": "Cd3P2", "space_group": "P4_2/nmc", "share_of_atoms": 0.714, "formation_energy_eV_per_atom": -0.123, "structure_is_from": "the Materials Project"}, {"formula": "AcP", "space_group": "Fm-3m", "share_of_atoms": 0.286, "formation_energy_eV_per_atom": -1.746, "structure_is_by_analogy": true}], "energy_above_that_mixture_meV_per_atom": -52}, "notes_on_the_results": {"notes": ["Through its 6 P, Ac shares edges with 6 Ac and 6 Cd, and corners with 6 Cd. Through its 3 P, Cd1 shares corners with 12 Cd (Cd–P–Cd 90 to 120°). Through its 4 P, Cd2 shares edges with 3 Ac, and corners with 3 Ac and 10 Cd (Cd–P–Cd 90 to 180°).", "The relaxed crystal is itself among the listed phases, one built by analogy with a form of PrCd₃P₃.", "No moments survive from a start with parallel spins.", "The band gap is indirect, from Γ to M. The least direct gap lies at Γ.", "At its size, the gap in r²SCAN+rVV10 is typically 20 to 40% too narrow, by our tests, and can be under half the real one."]}, "run_times": {"relaxation_and_ground_state": ["The learned potential PET-MAD, first guess at the structure, which DFT may not use (14 atoms): 15 s on 4 vCPUs (Intel Xeon).", "r²SCAN+rVV10 single point, 4 runs (14 atoms): from 27 s (72 k-points) to 2.5 min (54 k-points, spin-polarised) on 4 vCPUs (Intel Xeon), summing to 4.6 min.", "r²SCAN+rVV10 relaxation (14 atoms, 98 k-points, 5 steps): 46 s on 16 vCPUs (Intel Xeon).", "r²SCAN+rVV10 single point with band energies (14 atoms, 98 k-points, bands at 53 k-points): 29 s on 16 vCPUs (Intel Xeon).", "r²SCAN+rVV10 single point with band energies (14 atoms, 98 k-points, bands at 8 k-points): 33 s on 4 vCPUs (Intel Xeon).", "r²SCAN+rVV10+SOC single point with band energies (14 atoms, 72 k-points, bands at 9 k-points): 69 s on 16 vCPUs (AMD EPYC).", "Together these used 60 vCPU-minutes."]}}